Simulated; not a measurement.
{"formula": "Ba2Fe(BO3)2", "space_group": "P-1", "property": "electric field gradients and quadrupole couplings", "method": {"name": "r²SCAN+U (U = 2.5 eV on Fe)", "program": "dft", "known_error": "In our tests on 74 crystals, none a known magnet or with a U, 83 quadrupole couplings lay typically 10% from the measured ones, but small ones can be far off, and in four salts with nearly degenerate d orbitals Fe's Mössbauer splittings were mostly 1.6 to 3 times too large."}, "notes": ["The gradients are for atoms at rest. Vzz is the tensor's principal value of largest size. A coupling is the size of eQVzz/h, for the isotope's tabulated quadrupole moment Q (Stone, IAEA, INDC(NDS)-0833, 2021). A site's number counts its element's sites in the structure's order.", "The gradients are those of the magnetic state, whose order, uneven filling of the orbitals or slight distortion can give a site a gradient or an asymmetry that the structure's symmetry forbids. Where it makes a site's atoms differ, the largest is given. An NQR line leaves out the hyperfine field of that order, which would split it.", "The remaining notes are on the crystal's structure and ground state.", "In our tests on oxides, the gap in r²SCAN with a U missed measured ones by 0.5 eV on average, and was about as often too wide as too narrow.", "r²SCAN+U can choose the wrong magnetic order, or give one to a crystal that really has none."], "caution": "Some of these results are doubtful; see the notes after them.", "values": {"sites": {"Ba": {"Vzz_1e21_V_per_m2": 14.7, "asymmetry": 0.16, "isotope": "137Ba", "quadrupole_coupling_size_MHz": 83.6, "highest_NQR_line_MHz": 42.0}, "Fe": {"Vzz_1e21_V_per_m2": 14.4, "asymmetry": 0.36}, "B": {"Vzz_1e21_V_per_m2": 2.62, "asymmetry": 0.1, "Vzz_axis": "at 89° to its shortest bond (to O)", "isotope": "11B", "quadrupole_coupling_size_MHz": 2.57, "highest_NQR_line_MHz": 1.29}, "O1": {"Vzz_1e21_V_per_m2": -6.93, "asymmetry": 0.63, "isotope": "17O", "quadrupole_coupling_size_MHz": 4.29, "highest_NQR_line_MHz": 1.21}, "O2": {"Vzz_1e21_V_per_m2": -7.05, "asymmetry": 0.67, "isotope": "17O", "quadrupole_coupling_size_MHz": 4.37, "highest_NQR_line_MHz": 1.22}, "O3": {"Vzz_1e21_V_per_m2": -6.62, "asymmetry": 0.81, "isotope": "17O", "quadrupole_coupling_size_MHz": 4.1, "highest_NQR_line_MHz": 1.12}}}, "structure": {"cell": {"a": 5.308, "b": 5.427, "c": 6.29, "alpha": 113.44, "beta": 91.01, "gamma": 118.65}, "sites": [["Ba", "2i", 0.2146, 0.4286, 0.6799], ["Fe", "1a", 0, 0, 0], ["B", "2i", 0.4258, 0.8576, 0.2317], ["O", "2i", 0.2703, 0.9798, 0.7401], ["O", "2i", 0.2711, 0.5467, 0.189], ["O", "2i", 0.2757, 0.0129, 0.2421]], "relaxed_in": "r²SCAN+U (U = 2.5 eV on Fe)", "starting_structure": "a calculated one from the Alexandria database"}, "ground_state": {"method": "r²SCAN+U", "program": "dft", "energy_above_hull_meV_per_atom": 0, "magnetic_order": "antiferromagnetic"}, "notes_on_the_results": {"notes": ["By Löwdin's projections, B's p orbital along the axis of Vzz holds 0.56 electrons, and the two across it 0.65 each on average. These counts move charge from anions to cations, so they compare only between sites with like neighbours, and to about 0.03 electron. In our tests an imbalance of under 0.2 electron followed the gradient poorly.", "Where the asymmetry is near 1, Vzz's sign and axis say little.", "The remaining notes are on the crystal's structure and ground state.", "The lowest calculated mixture of competing phases rests on the fitted energy of Fe, with which that metal's compounds are usually off by 0.1 eV for each of its atoms, and seldom by over 0.3. Alloys and other metal-rich compounds of Fe are left out in r²SCAN+U, and one of them might lower the mixture.", "The electrons with a U may settle in several states, and this is the lowest that a search found in this cell."]}, "run_times": {"this_property": ["r²SCAN+U single point with electric field gradients (22 atoms, 168 k-points, spin-polarised): 31 s on 16 vCPUs (AMD EPYC).", "r²SCAN+U single point (22 atoms, 168 k-points, spin-polarised): 45 s on 16 vCPUs (AMD EPYC).", "Together these used 20 vCPU-minutes."]}}